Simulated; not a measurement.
{"formula": "V3O6(AsO4)", "space_group": "P-4m2", "property": "infrared spectrum", "method": {"name": "r²SCAN+rVV10, from the harmonic vibrations at Γ and the Born charges, with the response to a field in r²SCAN", "program": "dft", "known_error": "In our tests of r²SCAN on 200 measured infrared and Raman lines of 41 crystals, half of the frequencies were within 1.6% and nine in ten within 7%, soft ones worst, but no intensity was compared with a measurement."}, "notes": ["By symmetry, the optical modes are 6A1 + 2B1, seen in Raman spectra alone; 7B2 + 11E, seen in both Raman and infrared spectra; and 2A2, seen in neither.", "Only a few kinds of bond are examined in naming a mode's motion, so it may also stretch others.", "The lines are at their harmonic, transverse frequencies, and a negative one is imaginary. Stability away from Γ wasn't calculated. Intensities are areas, averaged over directions and for a mole of the formula as it's written. A relative one has the largest as 100, and is null where symmetry forbids the line. Brackets give the direction of the field that is absorbed. Only the main shares of the kinetic energy are given.", "The remaining notes are on the crystal's structure and ground state.", "The gap in r²SCAN+rVV10 is typically 20 to 30% too narrow, by our tests."], "caution": "Some of these results are doubtful; see the notes after them.", "values": {"infrared_active_lines": 18, "strongest_line_cm-1": null, "as_calculated_for_the_unstable_structure": {"strongest_line_cm-1": 746, "its_intensity_km_per_mol": 5241, "total_intensity_km_per_mol": 23439, "highest_polar_longitudinal_frequency_cm-1": 1062, "lines": [{"frequency_cm-1": -66, "symmetry": "A2", "relative_intensity": null, "raman_active": false, "kinetic_energy": "O 100%"}, {"frequency_cm-1": 94, "symmetry": "E (⊥ c)", "relative_intensity": 0, "raman_active": true, "kinetic_energy": "V 51%, O 40%"}, {"frequency_cm-1": 103, "symmetry": "B2 (∥ c)", "relative_intensity": 0, "raman_active": true, "kinetic_energy": "O 40%, As 32%, V 28%"}, {"frequency_cm-1": 161, "symmetry": "E (⊥ c)", "relative_intensity": 22, "raman_active": true, "kinetic_energy": "O 77%, V 17%"}, {"frequency_cm-1": 176, "symmetry": "E (⊥ c)", "relative_intensity": 2, "raman_active": true, "kinetic_energy": "O 60%, V 20%, As 20%"}, {"frequency_cm-1": 186, "symmetry": "A1", "relative_intensity": null, "raman_active": true, "kinetic_energy": "V 68%, O 32%"}, {"frequency_cm-1": 238, "symmetry": "B2 (∥ c)", "relative_intensity": 0, "raman_active": true, "kinetic_energy": "V 61%, O 22%, As 17%"}, {"frequency_cm-1": 251, "symmetry": "E (⊥ c)", "relative_intensity": 67, "raman_active": true, "kinetic_energy": "O 85%"}, {"frequency_cm-1": 266, "symmetry": "B1", "relative_intensity": null, "raman_active": true, "kinetic_energy": "O 100%"}, {"frequency_cm-1": 285, "symmetry": "E (⊥ c)", "relative_intensity": 48, "raman_active": true, "kinetic_energy": "O 77%, V 23%"}, {"frequency_cm-1": 322, "symmetry": "A2", "relative_intensity": null, "raman_active": false, "kinetic_energy": "O 100%"}, {"frequency_cm-1": 345, "symmetry": "E (⊥ c)", "relative_intensity": 28, "raman_active": true, "kinetic_energy": "O 71%, V 29%"}, {"frequency_cm-1": 393, "symmetry": "E (⊥ c)", "relative_intensity": 15, "raman_active": true, "kinetic_energy": "O 92%"}, {"frequency_cm-1": 413, "symmetry": "B1", "relative_intensity": null, "raman_active": true, "kinetic_energy": "O 100%"}, {"frequency_cm-1": 422, "symmetry": "E (⊥ c)", "relative_intensity": 42, "raman_active": true, "kinetic_energy": "O 83%, V 16%", "motion": "stretches V–O"}, {"frequency_cm-1": 459, "symmetry": "B2 (∥ c)", "relative_intensity": 0, "raman_active": true, "kinetic_energy": "O 88%", "motion": "stretches V–O"}, {"frequency_cm-1": 460, "symmetry": "A1", "relative_intensity": null, "raman_active": true, "kinetic_energy": "O 100%"}, {"frequency_cm-1": 466, "symmetry": "E (⊥ c)", "relative_intensity": 29, "raman_active": true, "kinetic_energy": "V 44%, O 38%, As 19%", "motion": "stretches V–O"}, {"frequency_cm-1": 517, "symmetry": "A1", "relative_intensity": null, "raman_active": true, "kinetic_energy": "O 92%"}, {"frequency_cm-1": 538, "symmetry": "B2 (∥ c)", "relative_intensity": 6, "raman_active": true, "kinetic_energy": "O 77%"}, {"frequency_cm-1": 695, "symmetry": "B2 (∥ c)", "relative_intensity": 1, "raman_active": true, "kinetic_energy": "O 70%, V 23%", "motion": "stretches V–O"}, {"frequency_cm-1": 746, "symmetry": "E (⊥ c)", "relative_intensity": 100, "raman_active": true, "kinetic_energy": "O 55%, V 45%", "motion": "stretches V–O"}, {"frequency_cm-1": 768, "symmetry": "E (⊥ c)", "relative_intensity": 64, "raman_active": true, "kinetic_energy": "O 82%, As 18%", "motion": "stretches As–O"}, {"frequency_cm-1": 882, "symmetry": "A1", "relative_intensity": null, "raman_active": true, "kinetic_energy": "O 100%", "motion": "stretches V–O and As–O"}, {"frequency_cm-1": 932, "symmetry": "A1", "relative_intensity": null, "raman_active": true, "kinetic_energy": "O 99%", "motion": "stretches V–O"}, {"frequency_cm-1": 938, "symmetry": "B2 (∥ c)", "relative_intensity": 1, "raman_active": true, "kinetic_energy": "O 84%", "motion": "stretches V–O"}, {"frequency_cm-1": 1011, "symmetry": "A1", "relative_intensity": null, "raman_active": true, "kinetic_energy": "O 77%, V 23%", "motion": "stretches V–O"}, {"frequency_cm-1": 1014, "symmetry": "B2 (∥ c)", "relative_intensity": 20, "raman_active": true, "kinetic_energy": "O 78%, V 22%", "motion": "stretches V–O"}]}}, "structure": {"cell": {"a": 6.43, "c": 4.169}, "sites": [["V", "1a", 0, 0, 0], ["V", "2g", 0, 0.5, 0.1358], ["As", "1b", 0.5, 0.5, 0], ["O", "2g", 0, 0.5, 0.7573], ["O", "4j", 0.2169, 0, 0.7646], ["O", "4k", 0.2869, 0.5, 0.2358]], "relaxed_in": "r²SCAN+rVV10", "starting_structure": "a calculated one, made by putting other elements into a structure from the Materials Project or the Crystallography Open Database and relaxing it with the learned potential PET-OMat"}, "ground_state": {"method": "r²SCAN+rVV10", "program": "dft", "energy_above_hull_meV_per_atom": 22, "magnetic_order": "none"}, "notes_on_the_results": {"notes": ["No line or strength counts as a value, since the structure is unstable.", "The Born charges, as means over directions and each element's atoms, are 5.74 for V, 4.52 for As and −2.17 for O. A line's dipole needn't follow from the mean Born charges, since their principal values run from 2.62 to 8.49 for V, from 2.27 to 5.64 for As and from −6.23 to −0.50 for O.", "An imaginary frequency means that in r²SCAN+rVV10 the crystal would distort along that vibration. Moving the atoms along the vibration at 66i cm⁻¹ would lower the space group to P-4."]}, "run_times": {"this_property": ["r²SCAN+rVV10 finite-difference Γ-point phonons with their ground state (14 atoms, 90 k-points): 39 s on 16 vCPUs (AMD EPYC).", "r²SCAN DFPT permittivity and Born charges with their ground state (14 atoms, 90 k-points, further k-points of its own for the field's response): 14 s on 16 vCPUs (AMD EPYC).", "Together these used 14 vCPU-minutes."]}}